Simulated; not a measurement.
{"formula": "CuSeO3·2H2O", "space_group": "P2_12_12_1", "property": "phonon spectrum", "method": {"name": "harmonic phonons by finite displacements in r²SCAN", "program": "The DFT code for the forces and phonopy 4.13 for the interpolation, with our own scripts for the force constants and sums", "known_error": "In our tests of r²SCAN on magnetic insulators, mostly with a U, the highest optical frequency at Γ, without any longitudinal shift, was typically 1% from the measured one and at worst 35% (17 crystals), and the entropy, which lacks the spins' part, up to 22% too low (4)."}, "notes": ["The force constants are from frozen waves at 8 distinct wavevectors, on a superlattice that is at least 13 Å across.", "The LO–TO splitting is from Born charges and ε∞ found by perturbation theory with PBEsol+U, on the crystal as relaxed in PBEsol+U, with a U of 7 eV on Cu, so the longitudinal modes and the highest frequency are less sure than the rest.", "The optical frequencies at Γ are without the shift of the longitudinal modes.", "The sums over the modes are given whether or not the crystal survives to each temperature, and leave out anharmonicity, thermal expansion and the spins' part.", "An instability between the calculated wavevectors could be missed, as could a weak one to a uniform strain.", "The Debye temperature is that of a Debye spectrum with the same mean frequency, and can lie far from the usual one, which rests on the sound waves.", "The dispersion's lines are in the reciprocal axes of the conventional cell, and run from Γ up to the wave that doubles the primitive cell. A point with * is interpolated, which is least sure for the lowest branches, and can make a real mode imaginary. At ζ = 0 the longitudinal modes have their shift for that direction. Only the lowest and the highest modes are listed, and … stands for the rest.", "Wavevectors q are in the reciprocal axes of the conventional cell.", "The remaining notes are on the crystal's structure and ground state.", "r²SCAN can choose the wrong magnetic order, or give one to a crystal that really has none."], "caution": "The crystal's structure or ground state is in some doubt; see the notes after the results.", "values": {"has_imaginary_modes": false, "highest_frequency_cm-1": 3640, "optical_frequencies_at_gamma_cm-1": [65, 72, 78, 84, 96, 97, 108, 112, 114, 114, 119, 126, 127, 127, 134, 134, 138, 140, 150, 152, 156, 157, 162, 179, 181, 185, 186, 188, 203, 204, 206, 213, 213, 216, 226, 229, 230, 234, 246, 250, 257, 259, 276, 281, 282, 290, 290, 291, 305, 317, 344, 352, 354, 368, 374, 397, 397, 423, 429, 434, 435, 464, 477, 485, 487, 514, 516, 525, 532, 551, 565, 568, 569, 602, 615, 628, 633, 662, 666, 666, 681, 687, 714, 715, 722, 754, 757, 759, 759, 769, 787, 789, 794, 802, 802, 811, 814, 965, 966, 970, 972, 979, 986, 990, 990, 1637, 1640, 1660, 1661, 1668, 1672, 1693, 1695, 3065, 3069, 3085, 3094, 3098, 3101, 3114, 3119, 3356, 3360, 3363, 3365, 3622, 3624, 3628, 3632], "highest_longitudinal_frequency_at_gamma_cm-1": 3640, "frequencies_at_zone_boundary_cm-1": {"q = (0, 0, 1/2)": [39, 39, 45, 45, 73, 73, 77, 77, 98, 98, 110, 110, 121, 121, 131, 131, 135, 135, 140, 140, 147, 147, 152, 152, 161, 161, 175, 175, 191, 191, 193, 193, 201, 201, 216, 216, 223, 223, 224, 224, 242, 242, 260, 260, 276, 276, 281, 281, 287, 287, 300, 300, 331, 331, 351, 351, 369, 369, 402, 402, 432, 432, 435, 435, 464, 464, 485, 485, 520, 520, 527, 527, 560, 560, 566, 566, 608, 608, 631, 631, 664, 664, 685, 685, 711, 711, 732, 732, 757, 757, 759, 759, 782, 782, 796, 796, 807, 807, 819, 819, 966, 966, 971, 971, 982, 982, 990, 990, 1639, 1639, 1661, 1661, 1670, 1670, 1694, 1694, 3072, 3072, 3090, 3090, 3100, 3100, 3132, 3132, 3358, 3358, 3364, 3364, 3623, 3623, 3630, 3630], "q = (1/2, 0, 1/2)": [50, 50, 58, 58, 77, 77, 85, 85, 100, 100, 103, 103, 116, 116, 125, 125, 131, 131, 141, 141, 147, 147, 150, 150, 166, 166, 176, 176, 180, 180, 196, 196, 210, 210, 214, 214, 224, 224, 228, 228, 242, 242, 255, 255, 268, 268, 270, 270, 286, 286, 298, 298, 336, 336, 350, 350, 384, 384, 393, 393, 426, 426, 435, 435, 472, 472, 480, 480, 526, 526, 526, 526, 561, 561, 569, 569, 607, 607, 632, 632, 665, 665, 681, 681, 703, 703, 727, 727, 757, 757, 763, 763, 780, 780, 782, 782, 805, 805, 811, 811, 966, 966, 971, 971, 988, 988, 989, 989, 1650, 1650, 1650, 1650, 1672, 1672, 1694, 1694, 3072, 3072, 3098, 3098, 3102, 3102, 3121, 3121, 3364, 3364, 3378, 3378, 3623, 3623, 3630, 3630], "q = (0, 1/2, 0)": [52, 52, 70, 70, 75, 75, 87, 87, 95, 95, 107, 107, 115, 115, 124, 124, 126, 126, 135, 135, 149, 149, 158, 158, 164, 164, 171, 171, 182, 182, 188, 188, 203, 203, 215, 215, 222, 222, 232, 232, 247, 247, 262, 262, 274, 274, 284, 284, 288, 288, 297, 297, 331, 331, 353, 353, 381, 381, 394, 394, 419, 419, 434, 434, 473, 473, 482, 482, 524, 524, 531, 531, 561, 561, 578, 578, 612, 612, 617, 617, 662, 662, 680, 680, 696, 696, 730, 730, 762, 762, 764, 764, 778, 778, 794, 794, 800, 800, 808, 808, 965, 965, 972, 972, 982, 982, 998, 998, 1640, 1640, 1661, 1661, 1680, 1680, 1682, 1682, 3067, 3067, 3091, 3091, 3097, 3097, 3131, 3131, 3360, 3360, 3367, 3367, 3627, 3627, 3632, 3632], "q = (1/2, 1/2, 0)": [55, 55, 62, 62, 91, 91, 95, 95, 97, 97, 103, 103, 111, 111, 114, 114, 132, 132, 140, 140, 146, 146, 155, 155, 161, 161, 170, 170, 185, 185, 187, 187, 208, 208, 211, 211, 225, 225, 228, 228, 257, 257, 264, 264, 270, 270, 276, 276, 283, 283, 292, 292, 338, 338, 348, 348, 385, 385, 395, 395, 427, 427, 431, 431, 459, 459, 489, 489, 520, 520, 537, 537, 559, 559, 576, 576, 613, 613, 615, 615, 668, 668, 672, 672, 719, 719, 722, 722, 760, 760, 761, 761, 782, 782, 784, 784, 804, 804, 806, 806, 966, 966, 968, 968, 987, 987, 993, 993, 1649, 1649, 1652, 1652, 1681, 1681, 1682, 1682, 3069, 3069, 3086, 3086, 3114, 3114, 3120, 3120, 3367, 3367, 3377, 3377, 3626, 3626, 3630, 3630], "q = (1/2, 0, 0)": [55, 55, 67, 67, 68, 68, 89, 89, 95, 95, 106, 106, 120, 120, 123, 123, 130, 130, 137, 137, 143, 143, 156, 156, 163, 163, 170, 170, 180, 180, 202, 202, 209, 209, 218, 218, 224, 224, 226, 226, 235, 235, 263, 263, 264, 264, 276, 276, 281, 281, 297, 297, 337, 337, 354, 354, 367, 367, 407, 407, 427, 427, 444, 444, 451, 451, 491, 491, 516, 516, 536, 536, 560, 560, 571, 571, 606, 606, 632, 632, 665, 665, 679, 679, 708, 708, 721, 721, 755, 755, 764, 764, 781, 781, 782, 782, 803, 803, 812, 812, 966, 966, 970, 970, 987, 987, 990, 990, 1649, 1649, 1651, 1651, 1672, 1672, 1695, 1695, 3069, 3069, 3098, 3098, 3103, 3103, 3124, 3124, 3363, 3363, 3383, 3383, 3623, 3623, 3630, 3630], "q = (0, 1/2, 1/2)": [57, 57, 65, 65, 77, 77, 79, 79, 101, 101, 109, 109, 110, 110, 120, 120, 139, 139, 140, 140, 147, 147, 148, 148, 162, 162, 170, 170, 184, 184, 193, 193, 204, 204, 207, 207, 222, 222, 232, 232, 254, 254, 259, 259, 278, 278, 280, 280, 287, 287, 297, 297, 338, 338, 346, 346, 383, 383, 393, 393, 422, 422, 428, 428, 473, 473, 484, 484, 527, 527, 529, 529, 567, 567, 568, 568, 613, 613, 617, 617, 668, 668, 678, 678, 703, 703, 727, 727, 760, 760, 765, 765, 786, 786, 789, 789, 801, 801, 807, 807, 965, 965, 972, 972, 984, 984, 995, 995, 1640, 1640, 1661, 1661, 1680, 1680, 1681, 1681, 3076, 3076, 3078, 3078, 3099, 3099, 3138, 3138, 3362, 3362, 3364, 3364, 3629, 3629, 3629, 3629], "q = (1/2, 1/2, 1/2)": [65, 65, 65, 65, 74, 74, 74, 74, 105, 105, 105, 105, 118, 118, 118, 118, 138, 138, 138, 138, 150, 150, 150, 150, 167, 167, 167, 167, 181, 181, 181, 181, 215, 215, 215, 215, 224, 224, 224, 224, 257, 257, 257, 257, 273, 273, 273, 273, 290, 290, 290, 290, 343, 343, 343, 343, 388, 388, 388, 388, 430, 430, 430, 430, 472, 472, 472, 472, 530, 530, 530, 530, 567, 567, 567, 567, 614, 614, 614, 614, 670, 670, 670, 670, 722, 722, 722, 722, 761, 761, 761, 761, 783, 783, 783, 783, 805, 805, 805, 805, 967, 967, 967, 967, 990, 990, 990, 990, 1650, 1650, 1650, 1650, 1682, 1682, 1682, 1682, 3078, 3078, 3078, 3078, 3117, 3117, 3117, 3117, 3371, 3371, 3371, 3371, 3628, 3628, 3628, 3628]}, "dispersion_cm-1": {"(ζ, 0, 0)": {"ζ = 0": [0, 0, 0, 65, 72, 78, 84, 96, 97, 108, 112, 114, 115, 119, 127, 127, 127, "…", 3407, 3622, 3624, 3628, 3636], "ζ = 1/4*": [32, 39, 53, 62, 72, 72, 82, 88, 96, 105, 110, 115, 115, 120, 122, "…", 3399, 3623, 3624, 3628, 3634], "ζ = 1/2": [55, 55, 67, 67, 68, 68, 89, 89, 95, 95, 106, 106, 120, 120, 123, 123, 130, 130, 137, 137, 143, 143, 156, 156, 163, 163, 170, 170, 180, 180, "…", 3124, 3124, 3363, 3363, 3383, 3383, 3623, 3623, 3630, 3630]}, "(0, ζ, 0)": {"ζ = 0": [0, 0, 0, 65, 72, 78, 84, 96, 97, 108, 112, 114, 114, 119, 126, 127, 127, "…", 3371, 3624, 3628, 3632, 3640], "ζ = 1/4*": [26, 36, 52, 70, 72, 78, 86, 86, 98, 102, 107, 108, 113, 120, 126, "…", 3370, 3625, 3628, 3631, 3637], "ζ = 1/2": [52, 52, 70, 70, 75, 75, 87, 87, 95, 95, 107, 107, 115, 115, 124, 124, 126, 126, 135, 135, 149, 149, 158, 158, 164, 164, 171, 171, 182, 182, "…", 3131, 3131, 3360, 3360, 3367, 3367, 3627, 3627, 3632, 3632]}, "(0, 0, ζ)": {"ζ = 0": [0, 0, 0, 65, 72, 78, 84, 96, 98, 108, 112, 114, 114, 120, 126, 127, 127, "…", 3365, 3622, 3624, 3630, 3632], "ζ = 1/4*": [20, 23, 34, 57, 64, 81, 84, 93, 95, 98, 111, 113, 117, 121, 127, "…", 3365, 3622, 3624, 3630, 3631], "ζ = 1/2": [39, 39, 45, 45, 73, 73, 77, 77, 98, 98, 110, 110, 121, 121, 131, 131, 135, 135, 140, 140, 147, 147, 152, 152, 161, 161, 175, 175, 191, 191, "…", 3132, 3132, 3358, 3358, 3364, 3364, 3623, 3623, 3630, 3630]}}, "density_of_states": {"bin_width_cm-1": 200, "percent_of_modes": [24, 21, 13, 15, 9, 0, 0, 0, 6, 0, 0, 0, 0, 0, 0, 6, 3, 0, 3]}, "mean_frequency_cm-1": 843, "mean_frequency_by_element_cm-1": {"Cu": 203, "H": 1676, "Se": 251, "O": 423}, "debye_temperature_of_the_mean_frequency_K": 1617, "widest_gap_cm-1": 1370, "branch_groups": [{"branches": 52, "range_cm-1": [0, 305], "kinetic_energy_percent": {"O": 59, "Cu": 20, "Se": 18}}, {"branches": 8, "range_cm-1": [317, 410], "kinetic_energy_percent": {"O": 84}}, {"branches": 4, "range_cm-1": [417, 444], "kinetic_energy_percent": {"O": 75, "Cu": 16}}, {"branches": 4, "range_cm-1": [451, 492], "kinetic_energy_percent": {"O": 81}}, {"branches": 4, "range_cm-1": [512, 537], "kinetic_energy_percent": {"H": 57, "O": 37}}, {"branches": 4, "range_cm-1": [551, 583], "kinetic_energy_percent": {"O": 53, "H": 36}}, {"branches": 4, "range_cm-1": [602, 635], "kinetic_energy_percent": {"H": 89}}, {"branches": 8, "range_cm-1": [662, 742], "kinetic_energy_percent": {"O": 71, "H": 15, "Se": 14}}, {"branches": 12, "range_cm-1": [754, 819], "kinetic_energy_percent": {"H": 56, "O": 39}}, {"branches": 8, "range_cm-1": [965, 1000], "kinetic_energy_percent": {"H": 94}}, {"branches": 4, "range_cm-1": [1637, 1662], "kinetic_energy_percent": {"H": 94}}, {"branches": 4, "range_cm-1": [1668, 1695], "kinetic_energy_percent": {"H": 93}}, {"branches": 8, "range_cm-1": [3065, 3153], "kinetic_energy_percent": {"H": 94}}, {"branches": 4, "range_cm-1": [3356, 3407], "kinetic_energy_percent": {"H": 94}}, {"branches": 4, "range_cm-1": [3622, 3640], "kinetic_energy_percent": {"H": 94}}], "zero_point_energy_meV_per_atom": 156.8, "vibrational_free_energy_meV_per_atom": {"50 K": 157, "100 K": 155, "200 K": 147, "298 K": 134, "600 K": 66, "1000 K": -70}, "vibrational_entropy_J_per_K_mol_atoms": {"50 K": 1.3, "100 K": 4.4, "200 K": 10.4, "298 K": 15.6, "600 K": 27.3, "1000 K": 37.5}, "isochoric_heat_capacity_J_per_K_mol_atoms": {"50 K": 2.7, "100 K": 6.4, "200 K": 11.3, "298 K": 14.4, "600 K": 18.8, "1000 K": 21.1}, "isochoric_specific_heat_at_298_K_J_per_g_K": 0.699, "mean_on_site_force_constant_N_per_m": {"Cu": 216, "H": 247, "Se": 529, "O": 357}, "rms_displacement_along_one_axis_at_298_K_Å": {"Cu": 0.103, "H": 0.173, "Se": 0.097, "O": 0.127}, "rms_displacement_along_one_axis_at_0_K_Å": {"Cu": 0.045, "H": 0.136, "Se": 0.04, "O": 0.067}, "rms_displacement_by_axis_at_298_K_Å": {"Cu": {"a": 0.104, "b": 0.096, "c": 0.108}, "H": {"a": 0.173, "b": 0.163, "c": 0.183}, "Se": {"a": 0.095, "b": 0.091, "c": 0.105}, "O": {"a": 0.121, "b": 0.123, "c": 0.137}}}, "structure": {"cell": {"a": 6.604, "b": 7.367, "c": 9.175}, "sites": [["Cu", "4a", 0.2275, 0.0381, 0.0971], ["H", "4a", 0.0103, 0.449, 0.1576], ["H", "4a", 0.0691, 0.6476, 0.1809], ["H", "4a", 0.121, 0.3158, 0.9439], ["H", "4a", 0.1904, 0.624, 0.541], ["Se", "4a", 0.0223, 0.7911, 0.8597], ["O", "4a", 0.0018, 0.9793, 0.9685], ["O", "4a", 0.019, 0.8915, 0.6903], ["O", "4a", 0.0463, 0.064, 0.3102], ["O", "4a", 0.188, 0.2958, 0.0399], ["O", "4a", 0.223, 0.2176, 0.6382]], "relaxed_in": "r²SCAN", "starting_structure": "a measured one from the Crystallography Open Database"}, "ground_state": {"method": "r²SCAN", "program": "dft", "energy_above_hull_meV_per_atom": 0, "magnetic_order": "antiferromagnetic"}, "notes_on_the_results": {"notes": ["The zone's boundary is listed only where a wave doubles the cell. The softest mode there has 40% of its kinetic energy on O, 30% on Se and 28% on Cu, and moves the atoms mostly along b. O moves furthest.", "The forces are those of its calculated antiferromagnetic order at 0 K.", "The remaining notes are on the crystal's structure and ground state.", "Without a U, the gap in r²SCAN of a compound with moments on an open d shell can be several times too narrow."]}, "run_times": {"this_property": ["r²SCAN single point, 298 runs (spin-polarised): from 30 s (44 atoms, 64 k-points) to 5.1 min (88 atoms, 32 k-points) on 16 vCPUs, summing to 8.5 h.", "PBEsol+U single point, 3 runs (44 atoms, spin-polarised): from 18 s (24 k-points) to 58 s (96 k-points) on 16 vCPUs (Intel Xeon), summing to 99 s.", "PBEsol+U search for the lowest filling of the orbitals (44 atoms, 8 k-points, spin-polarised, light settings): 58 s on 4 vCPUs (Intel Xeon).", "PBEsol+U relaxation (44 atoms, 24 k-points, spin-polarised, 7 steps): 35 s on 16 vCPUs (Intel Xeon).", "PBEsol+U single point with band energies, 3 runs (44 atoms, 96 k-points, spin-polarised): from 50 s (bands at 30 k-points) to 98 s (bands at 35 k-points) on 16 vCPUs (Intel Xeon), summing to 3.7 min.", "PBEsol+U DFPT permittivity and Born charges with their ground state (44 atoms, 36 k-points, further k-points of its own for the field's response, spin-polarised): 2.7 min on 16 vCPUs (Intel Xeon).", "phonopy, phonon spectrum and thermal properties from given force constants (44 atoms): 14 s on 4 vCPUs (AMD EPYC).", "phonopy, phonon density of states from given force constants (44 atoms): 3 s on 4 vCPUs (AMD EPYC).", "phonopy, phonon dispersion from given force constants (44 atoms): 2 s on 4 vCPUs (AMD EPYC).", "Together these used 138 vCPU-hours."]}}